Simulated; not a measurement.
{"material": "amorphous Si₇₆Al₂₄ oxynitride with 5% N", "nominal_atomic_percent": {"Al": 8.47, "N": 3.24, "O": 61.48, "Si": 26.82}, "how_its_cells_were_made": "The learned potential PET-MAD-S 1.6 cooled 6 melts of about 102 atoms (starting temperature 4200 to 4500 K) at 93 to 99 K/ps, with its pressure corrected to DFT's, to 45% of their starting temperature, and then to 300 K in a few ps. VASP, in r²SCAN+rVV10 without spin, then relaxed each glass's atoms and volume at 0 K. Springs kept the hot anions from pairing. So fast a quench leaves more disorder than a real glass has, and the composition may really crystallise or unmix.", "cell": "Number 4 of 6. One cell's values scatter about the glass's.", "atoms_in_the_cell": {"Al": 9, "N": 3, "O": 63, "Si": 27}, "structure": {"method": "A learned potential's quench, last relaxed in r²SCAN+rVV10 by our DFT code.", "cubic_cell_side_angstrom": 11.167, "positions_angstrom": {"Al": [[2.7, 4.0, 1.59], [4.56, 5.43, 2.63], [4.48, 9.55, 2.25], [2.09, 8.01, 6.02], [0.82, 0.74, 9.69], [6.36, 6.1, 7.06], [5.91, 7.55, 9.55], [5.55, 10.27, 8.34], [6.3, 10.62, 10.79]], "N": [[10.47, 0.07, 10.62], [2.44, 1.01, 10.64], [6.68, 0.19, 9.15]], "O": [[1.38, 7.17, 1.18], [3.52, 10.97, 2.0], [4.83, 0.69, 11.06], [5.18, 0.47, 4.84], [6.06, 9.83, 1.37], [10.4, 8.54, 0.49], [10.72, 7.73, 2.95], [7.27, 7.29, 8.37], [1.17, 3.41, 4.66], [2.91, 5.03, 8.76], [8.61, 6.59, 10.44], [5.59, 9.22, 9.83], [4.72, 7.08, 8.4], [2.9, 7.26, 10.27], [3.04, 4.64, 3.3], [8.3, 9.72, 2.81], [3.76, 8.22, 1.44], [6.06, 6.55, 10.93], [9.35, 8.87, 9.3], [5.35, 9.8, 6.73], [3.01, 0.91, 6.42], [9.87, 6.52, 8.15], [3.22, 7.44, 4.85], [8.2, 1.61, 10.69], [3.56, 5.6, 1.12], [5.24, 6.82, 3.28], [10.19, 3.01, 0.26], [5.35, 2.21, 6.74], [4.31, 2.53, 9.05], [8.69, 0.73, 4.21], [7.7, 4.91, 1.12], [9.12, 7.12, 4.9], [10.07, 4.73, 5.22], [3.9, 11.06, 8.58], [8.13, 9.88, 0.16], [10.21, 2.71, 3.6], [6.91, 2.88, 8.8], [1.31, 10.96, 8.31], [2.89, 4.74, 6.04], [9.52, 3.86, 8.16], [1.19, 4.14, 0.93], [10.55, 2.32, 6.26], [7.95, 5.07, 3.71], [7.76, 2.68, 2.61], [7.74, 5.38, 6.33], [9.51, 0.97, 1.75], [10.37, 5.79, 1.14], [5.68, 4.17, 2.57], [5.69, 7.17, 5.86], [11.11, 5.05, 9.95], [0.19, 2.14, 8.85], [7.34, 9.97, 5.18], [0.58, 4.84, 7.39], [5.04, 9.2, 4.07], [8.92, 1.34, 8.09], [3.42, 2.44, 1.57], [7.68, 7.56, 1.52], [3.75, 2.65, 4.69], [9.97, 9.57, 4.75], [0.51, 7.73, 5.45], [5.46, 4.71, 7.69], [2.65, 9.49, 6.65], [2.26, 6.9, 7.5]], "Si": [[8.68, 5.57, 5.07], [7.57, 9.15, 1.55], [7.27, 4.21, 2.53], [8.81, 7.36, 9.03], [9.66, 1.45, 0.2], [2.11, 5.2, 7.35], [9.74, 9.69, 10.69], [7.51, 6.34, 0.43], [5.51, 3.16, 8.07], [4.79, 7.54, 4.63], [10.41, 8.01, 4.53], [2.69, 3.85, 4.69], [10.96, 7.29, 1.43], [10.95, 4.47, 0.3], [2.6, 10.86, 7.42], [3.28, 6.62, 8.86], [5.76, 10.19, 5.25], [3.4, 0.98, 0.92], [7.68, 1.5, 9.13], [3.87, 1.14, 9.72], [10.76, 3.3, 4.99], [2.91, 7.09, 0.73], [4.32, 1.55, 5.7], [8.62, 10.3, 4.28], [10.14, 2.37, 7.83], [10.52, 5.07, 8.45], [9.03, 1.79, 3.04]]}}, "density": {"method": "The volume that VASP's r²SCAN+rVV10 gave after the learned potential's quench.", "known_error": "It was 4% from the measured density (root mean square) in 45 oxide glasses and dense films.", "g_per_cm3": 2.45}, "thermal_conductivity": {"method": "Calculated by the harmonic theory of Allen and Feldman, in r²SCAN+rVV10 without spin, by our plane-wave PAW DFT code. That relaxed the cell's atoms again at its volume, to 0.003 eV/Å, and found its force constants by perturbation theory, at 500 eV and Γ. They were interpolated to 4×4×4 wavevectors, with the long-ranged forces of the Born charges. A mode's diffusivity sums its couplings to the others by the heat flux, and we gave that sum's delta function a Gaussian's standard deviation of 1.5 meV, which is four spacings of the lower half of the modes. The modes have Bose–Einstein statistics, and the structure is frozen at every temperature. Anharmonicity, the long free paths of sound waves, any electrons' heat and a film's interfaces are left out.", "known_error": "It usually reads low, and it failed its check on films. For about 55 bulk oxide glasses at room temperature, it gave a median 0.8 of the measured value, and 0.65 to 1.1 for eight in ten. About a quarter of those were measured as diffusivities, which we multiplied by our own heat capacities. For 19 oxide and nitride films the median was 0.8 too, but that range was 0.5 to 1.6, and it predicted the changes between one laboratory's films no better than assuming none. In–Zn and In–Ga–Zn oxides read 0.45 to 0.75, and no oxide of Hf or Zr could be checked. Other temperatures are nearly unchecked, and the cold values can be much lower still, as Si₃N₄'s was at 100 K.", "at_300_k_w_per_m_k": 1.01, "along_x_y_and_z_at_300_k_w_per_m_k": [1.04, 1.03, 0.967], "by_temperature_w_per_m_k": {"100 K": 0.485, "150 K": 0.688, "200 K": 0.832, "250 K": 0.936, "300 K": 1.01, "400 K": 1.12, "500 K": 1.18, "600 K": 1.23}}, "dielectric_response": {"method": "Perturbation theory in r²SCAN+rVV10 by our DFT code, on a shifted 2×2×2 mesh, with the ions' part from the harmonic modes at Γ. One soft mode can dominate that part in a cell.", "known_error": "These weren't themselves checked against measurements. In 356 oxide cells both constants were a median 2% above those of a method in VASP, whose static constant erred by about 25% against measured oxides. That one was 1.6 to 1.8 times too high for five of nine films with much La or Zr, and only 0.4 to 0.6 of the four highest measured constants, those of Nb₂O₅, SrTa₂O₆, LaLuO₃ and a bismuth borate.", "electronic_dielectric_constant": 2.36, "static_dielectric_constant": 4.79, "mean_born_charges_e": {"Al": 2.71, "N": -1.94, "O": -1.67, "Si": 3.21}}, "run_times": ["r²SCAN+rVV10 relaxation, perturbation theory with a field and Allen–Feldman sums in our DFT code (102 atoms): 438 s on 16 vCPUs (AMD EPYC)."]}